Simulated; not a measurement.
{"formula": "Ba2FeScO6", "space_group": "Fm-3m", "property": "magnetic ground state among collinear orders", "method": {"name": "r²SCAN+U (U = 2.5 eV on Fe)", "program": "dft", "known_error": "On oxides and halides with a U in our tests, it told rightly whether a magnet has a net moment or is an antiferromagnet in 158 of 184, missed measured ordered moments by 0.3 μB on average, and gave an order to 10 of 11 that really have none. Its competing phases and elements may have used one too. Put on one zero, their energies agreed within 0.13 meV per atom in nine of ten, but about one magnetic run in fifty ended in another state."}, "notes": ["The moments are spins alone, and a site's is that within a sphere whose radius is about 0.4 of its atom's shortest bond.", "In our tests on oxides, the gap in r²SCAN with a U missed measured ones by 0.5 eV on average, and was about as often too wide as too narrow."], "caution": "Some of these results are doubtful; see the notes after them.", "values": {"magnetic_order": "antiferromagnetic", "kind_of_order_is_decided_in_this_method": true, "net_moment_μB_per_formula_unit": 0.0, "site_moments_μB": {"Fe": [2.74, -2.74]}, "list_of_orders": [{"order": "the ground state's order (spins opposed in half of the Fe–Fe pairs at 5.66 Å)", "energy_meV_per_magnetic_atom": -13.8}, {"order": "spins opposed in 2/3 of the Fe–Fe pairs at 5.66 Å", "energy_meV_per_magnetic_atom": -13.5}, {"order": "parallel spins", "energy_meV_per_magnetic_atom": 0}, {"order": "no moments", "energy_meV_per_magnetic_atom": 2473}]}, "structure": {"cell": {"a": 8.01}, "sites": [["Ba", "8c", 0.25, 0.25, 0.25], ["Fe", "4a", 0, 0, 0], ["Sc", "4b", 0.5, 0.5, 0.5], ["O", "24e", 0.2361, 0, 0]], "relaxed_in": "r²SCAN+U (U = 2.5 eV on Fe)", "starting_structure": "a calculated one from the Alexandria database"}, "ground_state": {"method": "r²SCAN+U", "program": "dft", "energy_above_hull_meV_per_atom": 10}, "notes_on_the_results": {"notes": ["By their coarse meshes of k-points, the list's energies can be several meV off.", "Spins are opposed in half of the Fe–Fe pairs at 5.66 Å and in all at 8.01 Å. The spins form alternating (111) layers, 4.6 Å apart.", "This is the lowest state found from seven collinear starts. The list's distances and energies, per Fe, are from rougher runs with fewer k-points, on the structure relaxed from parallel spins. With the full k-points, and relaxed only where that promised a gain, this state lies 12.9 meV per Fe below parallel spins. Relaxing this order promised next to no gain, so its structure is the one to which the parallel start relaxed. In rougher runs, whose k-points may differ, another magnetic order has nearly the lowest one's energy, and a gap in r²SCAN+U that is about 0.5 eV narrower. In the list, the state at +2473 is a metal."]}}